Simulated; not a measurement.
{"formula": "Tl2TbBiSe4", "space_group": "P2/m", "property": "refractive index and optical absorption", "method": {"name": "r²SCAN+rVV10 by independent particles, moved to HSE06's gap, without excitons, local fields, phonons or spin–orbit coupling", "program": "our DFT code", "known_error": "We have no test with 4f electrons held in the core, and in our tests on 54 other crystals with direct gaps over 1.2 eV, it missed the refractive index measured below the gap by 3% on average."}, "notes": ["The remaining notes are on the crystal's structure and ground state.", "Tb is calculated as trivalent, with its 4f electrons held in the core, so their moment and levels are left out. Its PAW file is pslibrary's, regenerated with an added f projector that was set by agreement with VASP.", "Without spin–orbit coupling, the gap in r²SCAN+rVV10 of a compound of Pb, Bi or Po can be far wider than the real one, as it is in PbTe and Bi₂Te₃."], "caution": "Some of these results are doubtful; see the notes after them.", "structure": {"cell": {"a": 7.298, "b": 4.191, "c": 7.995, "beta": 107.59}, "sites": [["Tl", "1a", 0, 0, 0], ["Tl", "1e", 0.5, 0.5, 0], ["Tb", "1f", 0, 0.5, 0.5], ["Bi", "1g", 0.5, 0, 0.5], ["Se", "2m", 0.2306, 0, 0.7094], ["Se", "2n", 0.2555, 0.5, 0.2861]], "relaxed_in": "r²SCAN+rVV10", "starting_structure": "a calculated one from the Alexandria database"}, "values": {"refractive_index_at_long_wavelengths": 3.3, "electronic_permittivity": 10.9, "refractive_index_at_589_nm": 4.1, "refractive_index_at_589_nm_by_polarisation": {"at 8° from a": 3.95, "nearly perpendicular to the ab plane": 4.17, "along b": 4.17}, "birefringence_at_long_wavelengths": 0.128, "birefringence_at_589_nm": 0.225, "abbe_number": null, "onset_of_direct_absorption_at_1_per_μm_eV": 1.74, "onset_above_band_gap_eV": 0.84, "onset_of_direct_absorption_at_10_per_μm_eV": 2.35, "direct_absorption_at_589_nm_per_μm": 6.6, "efficiency_of_an_ideal_solar_cell_0.5_μm_thick_by_direct_absorption_percent": 12.3}, "ground_state": {"method": "r²SCAN+rVV10", "program": "our DFT code", "energy_above_hull_meV_per_atom": 3, "magnetic_order_without_4f_moments": "none"}, "notes_on_the_results": {"notes": ["Every transition is moved up by 0.18 eV, which makes the least direct gap 1.57 eV, as in HSE06. The band gap in HSE06 is 0.90 eV, and without phonons nothing is absorbed between the two.", "The transition across r²SCAN+rVV10's least direct gap, at Γ, is allowed: its Kane energy 2|p|²/m is 1.47 eV, as a mean over polarisations.", "Some polarisation reaches 1 per μm at 1.61 eV, and at 1.85 eV all of them do, a spread of 0.23 eV. The first polarisation lies at 44° from a and the last at 34° from a, 78° apart.", "Up to 9 eV, the mean ε₂, smoothed by 0.1 eV, has a peak of 22 at 3.0 eV.", "Light of 589 nm lies above the direct gap, so the index there is the real part of a complex one, which we haven't tested and which can change fast with the wavelength. The mean index rises by 0.6881 from 656 to 486 nm, for an Abbe number of 4.5, which doesn't count, since the crystal absorbs at or near those wavelengths.", "Sunlight (AM1.5G) offers 52.1 mA/cm² above the band gap of 0.90 eV, of which a film 500 nm thick on a mirror, with no reflection at its front, absorbs 22.6 by direct transitions. With only the radiative loss of a perfect absorber with that gap, a film's efficiency would be 12.3%. With so indirect a gap a real film also absorbs with a phonon's help, as silicon does, and could be far more efficient.", "With Tl and Bi, spin–orbit coupling could lower the edge by anything from almost nothing to about 1.2 eV, and no value from this spectrum is corrected for that. If p, d or f levels of Tl and Bi form a band edge, spin–orbit coupling mixes them, which can shrink the spread between polarisations. The 4f electrons of Tb are held in the core, so every transition from or to them is missing, and the real crystal can absorb light below these onsets.", "Spin–orbit coupling, which is left out, may take much of so narrow a gap or invert it, which would make this spectrum's edge false.", "The onsets share the error of HSE06's gap. We have no test on a narrow gap among heavy atoms with 4f electrons in the core, and in our tests on 56 compounds of Tl, Pb or Bi, HSE06 without spin–orbit coupling missed the measured gap by 0.5 eV on average, and was usually too wide.", "The remaining notes are on the crystal's structure and ground state.", "A further run in VASP shows that spin–orbit coupling may open, close or invert a gap in the ground state."]}, "run_times": {"this_property": ["Our DFT code, HSE06 single point with band energies (8 atoms, 72 k-points, bands at 4 k-points): 2.0 min on 16 vCPUs (AMD EPYC).", "Our DFT code, r²SCAN+rVV10 single point with independent-particle optics (8 atoms, 72 k-points, 36-point k-mesh for the optics, 105 bands, k·p interpolation between the k-points): 31 s on 4 vCPUs (AMD EPYC).", "Our DFT code, r²SCAN+rVV10 single point with independent-particle optics (8 atoms, 72 k-points, 1 k-point for the optics, 19 empty bands): 13 s on 4 vCPUs (AMD EPYC).", "Together these used 35 vCPU-minutes."]}}